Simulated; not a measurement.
{"formula": "Fe2Rh3", "space_group": "C2/m", "property": "magnetic ground state among collinear orders", "method": {"name": "r²SCAN", "program": "dft", "known_error": "On metals of V to Ni other than oxides and halides in our tests, it told rightly whether a magnet has a net moment or is an antiferromagnet in 82 of 96, made strong magnets' net moments 14% too large on average, and gave moments to 13 of 22 that have no magnetic order. Its competing phases and elements may have used any of our builds. Put on one zero, their energies agreed within 0.13 meV per atom in nine of ten, but about one magnetic run in fifty ended in another state."}, "notes": ["The moments are spins alone, and a site's is that within a sphere whose radius is about 0.4 of its atom's shortest bond.", "A label such as Rh2 counts that element's sites, in the structure's order.", "r²SCAN puts the magnetic metals Cr, Fe and Co too low in energy beside many of their compounds, so one that has been made can seem unstable, most of all where that element is among its competing phases.", "Plain r²SCAN's moments in the antiferromagnetic metals that we tested were about right where the measured ones are large, but 1 to 2 μB too high where those are about 2 μB or less. Plain r²SCAN also gives moments, small or large, to many metals that have no magnetic order."], "caution": "Some of these results are doubtful; see the notes after them.", "values": {"magnetic_order": "antiferromagnetic", "kind_of_order_is_decided_in_this_method": true, "net_moment_μB_per_formula_unit": 0.0, "site_moments_μB": {"Fe": [3.24, -3.24], "Rh2": [0.51, -0.51]}, "list_of_orders": [{"order": "the ground state's order (spins opposed in none of the Fe–Fe pairs at 2.56 Å, none at 2.81 Å and all at 4.47 Å)", "energy_meV_per_magnetic_atom": -40}, {"order": "parallel spins", "energy_meV_per_magnetic_atom": 0}, {"order": "spins opposed in all of the Fe–Fe pairs at 2.56 Å, none at 2.81 Å and none at 4.47 Å", "energy_meV_per_magnetic_atom": 11.8}, {"order": "spins opposed in all of the Fe–Fe pairs at 2.56 Å, none at 2.81 Å and all at 4.47 Å", "energy_meV_per_magnetic_atom": 19.2}]}, "structure": {"cell": {"a": 8.87, "b": 2.705, "c": 6.376, "beta": 119.22}, "sites": [["Fe", "4i", 0.4052, 0, 0.6053], ["Rh", "2a", 0, 0, 0], ["Rh", "4i", 0.2015, 0, 0.7861]], "relaxed_in": "r²SCAN", "starting_structure": "a calculated one from the Alexandria database"}, "ground_state": {"method": "r²SCAN", "program": "dft", "energy_above_hull_meV_per_atom": 120}, "notes_on_the_results": {"notes": ["By their coarse meshes of k-points, the list's energies can be several meV off.", "Spins are parallel out to 3.76 Å, and opposed in all of the Fe–Fe pairs at 4.46 Å and in none at 4.64 Å. The spins form (001) layers 1.2 to 4.4 Å apart, two up and two down.", "This is the lowest state found from 14 collinear starts. The list's distances and energies, per Fe, are from rougher runs with fewer k-points, on the structure relaxed from parallel spins. With the two compared states relaxed and with the full k-points, this state lies 47 meV per Fe below parallel spins. The list leaves out further states, from +23 up."]}}